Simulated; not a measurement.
{"formula": "Na2Cd(SO4)2", "space_group": "C2/c", "property": "relaxed structure and formation energy", "method": {"name": "r²SCAN", "program": "dft", "known_error": "On oxides and halides in our tests, it missed measured formation enthalpies by 0.07 eV per atom and volumes by 1% on average. Its competing phases and elements may have used any of our builds. Put on one zero, their energies agreed within 0.13 meV per atom in nine of ten, but about one magnetic run in fifty ended in another state."}, "notes": ["A learned potential took the relaxation's first steps, and DFT finished it. No distortion of lower symmetry was looked for, except any that an order of spins or orbitals brings, so the crystal may be unstable against one.", "The hull is built from a list of measured and predicted phases of these elements, in the same method. Most of those were relaxed by a learned potential and then loosely by DFT, which in a few left the potential's cell as it was.", "A label such as O1 counts that element's sites, in the structure's order.", "The formation energy is relative to bcc Na, hcp Cd, orthorhombic S₈ and O₂ molecules.", "Our list of phases has no other structure of this formula, so none was compared.", "The gap in r²SCAN is typically 20 to 30% too narrow, by our tests."], "values": {"formation_energy_eV_per_atom": -1.776, "energy_above_hull_meV_per_atom": 0, "cohesive_energy_eV_per_atom": 4.23, "band_gap_eV": 4.79, "gap_is_direct": false, "least_direct_gap_eV": 5.01, "density_g_per_cm3": 3.6, "volume_Å3_per_atom": 12.43, "magnetic_order": "none", "dimensions_of_bonding": 3, "is_polar": false, "nearest_neighbours_Å": {"S–O": 1.47, "Cd–O": 2.25, "Na–O": 2.33}, "neighbours": {"Na": "8 O at 2.33 to 3.04 Å [2 more O at 3.55 to 3.62 Å]", "Cd": "8 O (6 at 2.25 to 2.41 and 2 at 2.87 Å)", "S": "4 O (1 at 1.47, 2 at 1.48 and 1 at 1.50 Å)", "O1": "1 S at 1.47 Å and 3 Na (1 at 2.35, 1 at 2.44 and 1 at 2.59 Å)", "O2": "1 S at 1.48 Å, 2 Cd at 2.41 and 2.87 Å and 1 Na at 2.52 Å", "O3": "1 S at 1.48 Å, 1 Cd at 2.25 Å (S–O–Cd 134°) and 2 Na at 2.84 and 3.04 Å", "O4": "1 S at 1.50 Å, 1 Cd at 2.32 Å and 2 Na at 2.33 and 2.58 Å"}, "shortest_distances_of_other_pairs_Å": {"Na–S": 3.05, "Cd–S": 3.15, "Na–Na": 3.27, "Na–Cd": 3.67}, "lowest_mixture_of_other_formulas": [{"formula": "Na2SO4", "space_group": "Fddd", "share_of_atoms": 0.538, "formation_energy_eV_per_atom": -1.969, "structure_is_from": "the Materials Project"}, {"formula": "CdSO4", "space_group": "Pmn2_1", "share_of_atoms": 0.462, "formation_energy_eV_per_atom": -1.533, "structure_is_from": "the Materials Project"}], "energy_above_that_mixture_meV_per_atom": -8}, "measured": ["Measured at 294 K: a = 10.059 Å, b = 8.225 Å, c = 8.656 Å and β = 114.62° (Chemistry of Materials, 2007; COD 4001320). The relaxed volume is 0.7% smaller. In the measured cell, the relaxed fractional coordinates put every atom within 0.07 Å of its measured place.", "Measured: volume 12.52 Å³/atom (294 K, diffraction)."], "structure": {"cell": {"a": 10.005, "b": 8.211, "c": 8.606, "beta": 113.86}, "sites": [["Na", "8f", 0.1379, 0.0551, 0.436], ["Cd", "4e", 0, 0.5657, 0.25], ["S", "8f", 0.1895, 0.2866, 0.1883], ["O", "8f", 0.1157, 0.1283, 0.1336], ["O", "8f", 0.1363, 0.4106, 0.0524], ["O", "8f", 0.1497, 0.2288, 0.7527], ["O", "8f", 0.1587, 0.3461, 0.3348]], "relaxed_in": "r²SCAN", "before_relaxation": {"source": "a measured one from the Crystallography Open Database", "space_group": "C2/c", "cell": {"a": 10.059, "b": 8.225, "c": 8.656, "beta": 114.62}, "sites": [["Na", "8f", 0.1362, 0.0563, 0.4391], ["Cd", "4e", 0, 0.5724, 0.25], ["S", "8f", 0.1885, 0.2877, 0.1866], ["O", "8f", 0.1142, 0.1304, 0.1346], ["O", "8f", 0.1365, 0.4071, 0.0497], ["O", "8f", 0.1525, 0.2282, 0.7533], ["O", "8f", 0.1594, 0.3514, 0.3292]]}}, "notes_on_the_results": {"notes": ["Through its 8 O, Na shares edges with 5 Na, 1 Cd and 3 S, and corners with 4 Cd and 2 S. Through its 8 O, Cd shares edges with 2 Na, 2 Cd and 2 S, and corners with 8 Na and 4 S. Through its 4 O, S shares edges with 3 Na and 1 Cd, and corners with 2 Na and 2 Cd.", "The relaxed crystal is itself among the listed phases, one from the Materials Project, and the Materials Project or the COD lists a sample in its space group.", "No moments survive from a start with parallel spins.", "The band gap is indirect, from a point near k = (0.75, 0, −0.53) to Γ. The least direct gap lies at Γ. Here k is in the reciprocal axes of the conventional cell."]}, "run_times": {"relaxation_and_ground_state": ["The learned potential PET-MAD, first guess at the structure, which DFT may not use (26 atoms): 16 s on 4 vCPUs (Intel Xeon).", "r²SCAN single point, 2 runs (26 atoms): 9 s (32 k-points, spin-polarised) and 12 s (147 k-points) on 16 vCPUs (AMD EPYC).", "r²SCAN relaxation (26 atoms, 32 k-points, 5 steps): 11 s on 16 vCPUs (AMD EPYC).", "r²SCAN single point with band energies, 3 runs (26 atoms, 32 k-points): from 7 s (bands at 15 k-points) to 13 s (bands at 89 k-points) on 16 vCPUs (AMD EPYC), summing to 28 s.", "Together these used 17 vCPU-minutes."]}}